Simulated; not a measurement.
{"formula": "Ti3NiAl2O", "space_group": "Fd-3m", "property": "vacancy", "of": {"defect": "Al vacancy", "charge": 0}, "method": {"name": "r²SCAN supercell, relaxed in a fixed cell", "program": "dft", "known_error": "In 25 pure metals the vacancy's energy was 0.3 eV from the measured one on average and up to 1.1 eV off; no alloy or metallic compound was checked, and of magnetic compounds only two oxides, whose O vacancies were 0.3 and 0.9 eV too high."}, "notes": ["It is in a supercell of 56 atoms that repeats every 8.0 Å.", "In the compound the chemical potential of Al is at most its element's, and wherever it is lower, the vacancy costs less by as much."], "caution": "Some of these results are doubtful; see the notes after them.", "structure": {"origin_choice": 2, "cell": {"a": 11.32}, "sites": [["Ti", "48f", 0.4395, 0.125, 0.125], ["Ni", "16c", 0, 0, 0], ["Al", "32e", 0.2076, 0.2076, 0.2076], ["O", "16d", 0.5, 0.5, 0.5]], "relaxed_in": "r²SCAN", "starting_structure": "a measured one from the Crystallography Open Database"}, "values": {"formation_energy_with_its_atom_put_in_its_element_eV": 3.33, "the_same_with_no_atom_moved_eV": 3.48, "element_as": "fcc Al (space group Fm-3m)", "change_of_net_moment_muB": 0.0}, "ground_state": {"method": "r²SCAN", "program": "dft", "energy_above_hull_meV_per_atom": 0, "magnetic_order": "none"}, "notes_on_the_results": {"notes": ["Relaxing moves the nearest atoms: 3 Ni by under 0.01 Å; 3 Al by 0.07 Å inwards on average; 3 Ti by 0.05 Å inwards on average.", "A learned potential (PET-OMat) finds the crystal itself ready to distort, which may be its own error, so DFT started from the undistorted crystal. Other minima weren't looked for, and one may be lower."]}, "run_times": {"this_property": ["The learned potential PET-OMat, relaxations of a supercell with a vacancy (55 atoms, 1 defect position): 68 s on 16 vCPUs (AMD EPYC).", "r²SCAN relaxation in a fixed cell, 2 runs (25 k-points): 28 s (56 atoms, 4 steps) and 39 s (55 atoms, 5 steps) on 16 vCPUs (AMD EPYC).", "r²SCAN single point, 5 runs: from 24 s (55 atoms, 25 k-points) to 2.2 min (55 atoms, 25 k-points, spin-polarised) on 16 vCPUs (AMD EPYC), summing to 8.3 min.", "r²SCAN single point (28 atoms, 50 k-points): 17 s on 4 vCPUs (AMD EPYC).", "Together these used 2.8 vCPU-hours.", "Its runs, timed or not, include those on the perfect crystal, but not any shared ones behind its element's energy."]}}